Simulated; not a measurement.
{"formula": "CrSnTaO6", "space_group": "P-31c", "property": "magnetic ground state among collinear orders", "method": {"name": "r²SCAN+U (U = 1 eV on Cr)", "program": "dft", "known_error": "On oxides and halides with a U in our tests, it told rightly whether a magnet has a net moment or is an antiferromagnet in 158 of 184, missed measured ordered moments by 0.3 μB on average, and gave an order to 10 of 11 that really have none. Its competing phases and elements may have used any of our builds. Put on one zero, their energies agreed within 0.13 meV per atom in nine of ten, but about one magnetic run in fifty ended in another state."}, "notes": ["The moments are spins alone, and a site's is that within a sphere whose radius is about 0.4 of its atom's shortest bond.", "The values with spin–orbit coupling rest on a further run, with no atom moved and the spins started along c. All the others leave it out.", "In our tests on oxides, the gap in r²SCAN with a U missed measured ones by 0.5 eV on average, and was about as often too wide as too narrow."], "caution": "Some of these results are doubtful; see the notes after them.", "structure": {"cell": {"a": 5.161, "c": 8.7}, "sites": [["Cr", "2b", 0, 0, 0], ["Sn", "2c", "1/3", "2/3", 0.25], ["Ta", "2d", "2/3", "1/3", 0.25], ["O", "12i", 0.0121, 0.3386, 0.6266]], "relaxed_in": "r²SCAN+U (U = 1 eV on Cr)", "starting_structure": "a calculated one from the Alexandria database"}, "values": {"magnetic_order": "antiferromagnetic", "kind_of_order_is_decided_in_this_method": true, "net_moment_μB_per_formula_unit": 0.0, "site_moments_μB": {"Cr": [2.5, -2.5]}, "with_spin_orbit": {"sizes_of_spin_moments_μB": {"Cr": 2.5}}, "without_it_on_the_same_k_points": {"sizes_of_spin_moments_μB": {"Cr": 2.5}}, "list_of_orders": [{"order": "the ground state's order (spins opposed in all of the Cr–Cr pairs at 4.35 Å and 2/3 at 5.16 Å)", "energy_meV_per_magnetic_atom": -3.6}, {"order": "spins opposed in all of the Cr–Cr pairs at 4.35 Å and none at 5.16 Å", "energy_meV_per_magnetic_atom": -2.2}, {"order": "spins opposed in half of the Cr–Cr pairs at 4.35 Å and 2/3 at 5.16 Å", "energy_meV_per_magnetic_atom": -1.8}, {"order": "spins opposed in half of the Cr–Cr pairs at 4.35 Å and none at 5.16 Å", "energy_meV_per_magnetic_atom": -1.1}, {"order": "parallel spins", "energy_meV_per_magnetic_atom": 0}]}, "ground_state": {"method": "r²SCAN+U", "program": "dft", "energy_above_hull_meV_per_atom": 177}, "notes_on_the_results": {"notes": ["By their coarse meshes of k-points, the list's energies can be several meV off.", "Spins are opposed in all of the Cr–Cr pairs at 4.35 Å and in 2/3 at 5.16 Å. The spins form alternating (102) layers, 3.1 Å apart.", "This is the lowest state found from eight collinear starts. The list's distances and energies, per Cr, are from rougher runs with fewer k-points, on the structure relaxed from parallel spins. With the full k-points, and relaxed only where that promised a gain, this state lies 3.6 meV per Cr below parallel spins. Relaxing this order promised next to no gain, so its structure is the one to which the parallel start relaxed. The list leaves out further states, from +0.1 up."]}}